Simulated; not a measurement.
{"formula": "Rb3CuO2", "space_group": "P2_1/c", "property": "large polarons", "method": {"name": "r²SCAN, by Fröhlich's model and Feynman's solution of it, from the band masses, the Born charges and the vibrations at Γ", "program": "dft", "known_error": "In our tests on six simple semiconductors and halides, the electrons' coupling lay within 20% of the value that follows from measurements in five (listed by Devreese, arXiv:cond-mat/0004497) and was half of it in CuCl (whose measured phonon we took from memory), and holes, edges of d or f bands and compounds of Pb, Bi or Po weren't tested."}, "notes": ["Masses are in electron masses, at the polar phonons' energy from each band edge, and α is the Fröhlich coupling. The model leaves out short-range forces, which can trap a carrier whatever its α.", "Here k is in the reciprocal vectors of the cell that is given.", "The remaining notes are on the crystal's structure and ground state.", "r²SCAN puts Cu's and Ag's filled d levels too high, so such a compound's gap is typically 0.8 to 1.5 eV too narrow, and can close."], "structure": {"cell": {"a": 6.723, "b": 9.668, "c": 9.404, "beta": 111.98}, "sites": [["Rb", "4e", 0.2368, 0.0228, 0.3749], ["Rb", "4e", 0.2542, 0.0338, 0.9954], ["Rb", "4e", 0.2579, 0.7084, 0.1872], ["Cu", "4e", 0.2093, 0.1796, 0.673], ["O", "4e", 0.0079, 0.699, 0.3786], ["O", "4e", 0.4311, 0.0619, 0.7224]], "relaxed_in": "r²SCAN", "starting_structure": "a measured one from the Crystallography Open Database"}, "values": {"electron_frohlich_coupling": 3.83, "electron_polaron_binding_meV": 108, "electron_polaron_mass_m_e": 1.8, "hole_frohlich_coupling": null, "hole_polaron_binding_meV": null, "hole_polaron_mass_m_e": null, "mean_longitudinal_polar_phonon_meV": 27}, "ground_state": {"method": "r²SCAN", "program": "dft", "energy_above_hull_meV_per_atom": 0, "magnetic_order": "none"}, "notes_on_the_results": {"notes": ["ε∞ is 3.20 and ε₀ is 8.07, and 1/ε∞ − 1/ε₀, as a mean over directions, is 0.189. The longitudinal polar modes that screen most lie between 19 and 79 meV. One mean stands for them only roughly.", "Electrons, at Γ: the conductivity mass is 0.75, and α uses ⟨√m⟩² = 0.75. Summed over the polar modes, α is 3.83, and with a mean phonon of 27 meV the length √(ħ/2mω) is 13.8 Å. The polaron is bound by 108 meV, and its mass is 1.8.", "Holes, at a point near k = (0.06, 0, 0.28): by our interpolation, one of their bands is flat, or curves the other way, in some direction, so no mass is given, and the model isn't applied.", "Each band within 0.12 eV of an edge is calculated out to 0.4 Å⁻¹ from it, and interpolated smoothly between the calculated directions. The conductivity mass is from the carriers' mean squared speed in those bands, by Boltzmann's weights. Their kT is set to two fifths of the phonons' energy, so that a parabolic band's current would be carried at that energy.", "For the coupling and the range of masses, a band is taken as a parabola in each direction, which understates α and the polaron's mass where it flattens further out. Where it doesn't reach the phonons' energy, the parabola is fitted where it comes nearest to that, and is rough. In the coupling, a split-off band counts by its Boltzmann factor at 300 K, or is left out if it's over 0.04 eV away and flat in some direction. A polaron's mass is the conductivity mass times the factor that Feynman's whole solution gives for the ellipsoid that best fits its band."]}, "run_times": {"this_property": ["r²SCAN DFPT Γ-point phonons, permittivity and Born charges with their ground state (24 atoms, 24 k-points, further k-points of its own for the field's response): 2.9 min on 16 vCPUs (Intel Xeon).", "r²SCAN single point with band energies, 2 runs (24 atoms, 20 k-points): 49 s (bands at 105 k-points) and 54 s (bands at 197 k-points) on 16 vCPUs (Intel Xeon).", "r²SCAN single point with band energies (24 atoms, 20 k-points, bands at 1 k-point): 11 s on 4 vCPUs (Intel Xeon).", "r²SCAN single point with band energies (24 atoms, 20 k-points, bands at 197 k-points): 30 s on 16 vCPUs (Intel Xeon).", "Together these used 82 vCPU-minutes."]}}